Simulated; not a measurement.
{"formula": "MoS2", "space_group": "R3m", "property": "lattice thermal conductivity", "of": {"temperature_K": 600}, "method": {"name": "the phonons' Boltzmann equation with three-phonon, four-phonon and isotope scattering, and wave-like tunnelling between branches, on forces from r²SCAN+rVV10", "program": "The DFT code, phono3py 4.13 and FourPhonon 1.3, with our own scripts for the force constants", "known_error": "In our test of r²SCAN+rVV10 near 300 K on 14 crystals of layers or chains, and none of molecules, it was typically a factor of 1.4 from the measured value, and mostly too high."}, "notes": ["The conductivity is a mean over directions, for the perfect lattice as it is at 0 K, whether or not that survives to this temperature.", "The force constants were fitted to the forces in 128 randomly displaced supercells, with Born charges found by perturbation theory with r²SCAN.", "Across weak bonds the value is the least sure: in three layered crystals, other random supercells moved it by 11 to 24%, and the ratio of the best direction to the worst by up to 37%.", "The strongest bonds set the cubic forces' share, which says little of a loosely held atom.", "The carriers' medians are weighted by the heat that each mode carries, and that of the free path needn't be the product of the other two. These medians follow whichever modes still carry the heat, so more scattering can raise them.", "The carriers' speed along a direction is only its part that way, and the figures that name no direction are of the mean.", "Branches are counted from the lowest at each wavevector.", "The phonons' mesh has 4,761 wavevectors, and a listed mode's share of the heat is that of all its equivalent wavevectors together. The modes nearest Γ also stand for the longer waves that the mesh misses, so their shares, and those of the lowest frequencies, depend on the mesh.", "The grains' walls are taken to scatter every phonon.", "Wavevectors q are in the reciprocal axes of the conventional cell."], "caution": "The crystal's structure or ground state is in some doubt; see the notes after the results.", "values": {"conductivity_W_per_m_K": 33, "conductivity_by_axis_W_per_m_K": {"a": 49, "b": 49, "c": 1.5}, "isotopically_pure_conductivity_W_per_m_K": 36, "conductivity_in_100_nm_grains_W_per_m_K": 19, "lattice_thermal_diffusivity_mm2_per_s": 15, "isochoric_heat_capacity_MJ_per_m3_K": 2.19, "heat_carriers": {"median_free_path_nm": 67, "median_speed_km_per_s": 3.8, "median_lifetime_ps": 14, "percent_of_heat_capacity_that_carries_half_the_heat": 4.6}, "heat_carriers_along_the_best_direction": {"median_speed_km_per_s": 3.2, "median_lifetime_ps": 14, "percent_of_heat_capacity_that_carries_half_the_heat": 2.9}, "heat_carriers_along_the_worst_direction": {"median_speed_km_per_s": 1.3, "median_lifetime_ps": 29, "percent_of_heat_capacity_that_carries_half_the_heat": 0.18}, "frequency_below_which_heat_is_carried_cm-1": {"50%": 114, "90%": 173}, "percent_of_heat_by_frequency_cm-1": {"0 to 25": 4, "25 to 50": 11, "50 to 75": 13, "75 to 100": 14, "100 to 125": 18, "125 to 150": 19, "150 to 175": 13, "175 to 200": 3, "200 to 225": 2, "over 225": 4}, "percent_of_heat_by_branch": {"1": 32, "2": 29, "3": 36, "4": 1, "5": 1, "6": 0, "7 to 9": 2}, "modes_that_carry_the_most_heat": [{"branch": 3, "at": "q = (1/23, 0, 0)", "equivalent_wavevectors": 6, "frequency_cm-1": 36, "speed_km_per_s": 6.8, "lifetime_ps": 71, "percent_of_heat": 2.0}, {"branch": 3, "at": "q = (0, 1/23, 1/3)", "equivalent_wavevectors": 6, "frequency_cm-1": 38, "speed_km_per_s": 6.5, "lifetime_ps": 65, "percent_of_heat": 1.6}, {"branch": 3, "at": "q = (1/23, 1/23, 1/3)", "equivalent_wavevectors": 12, "frequency_cm-1": 63, "speed_km_per_s": 6.5, "lifetime_ps": 40, "percent_of_heat": 1.6}, {"branch": 3, "at": "q = (1/23, 0, 1/3)", "equivalent_wavevectors": 6, "frequency_cm-1": 39, "speed_km_per_s": 6.5, "lifetime_ps": 46, "percent_of_heat": 1.2}, {"branch": 2, "at": "q = (1/23, 0, 0)", "equivalent_wavevectors": 6, "frequency_cm-1": 22, "speed_km_per_s": 4.1, "lifetime_ps": 110, "percent_of_heat": 1.1}, {"branch": 3, "at": "q = (1/23, 1/23, 0)", "equivalent_wavevectors": 6, "frequency_cm-1": 62, "speed_km_per_s": 6.6, "lifetime_ps": 45, "percent_of_heat": 1.0}, {"branch": 3, "at": "q = (1/23, 1/23, 2/3)", "equivalent_wavevectors": 12, "frequency_cm-1": 65, "speed_km_per_s": 6.2, "lifetime_ps": 28, "percent_of_heat": 0.9}, {"branch": 2, "at": "q = (1/23, 0, 1/3)", "equivalent_wavevectors": 6, "frequency_cm-1": 23, "speed_km_per_s": 3.7, "lifetime_ps": 99, "percent_of_heat": 0.8}], "heat_capacity_weighted_anharmonic_linewidth_percent_of_frequency": 0.46, "cubic_forces_at_classical_thermal_displacements_percent_of_harmonic": 16, "four_phonon_percent_of_heat_carrying_phonons_scattering": 4, "tunnelling_percent_of_conductivity": 0}, "structure": {"cell": {"a": 3.175, "c": 18.585}, "sites": [["Mo", "3a", 0, 0, 0], ["S", "3a", 0, 0, 0.2497], ["S", "3a", 0, 0, 0.417]], "relaxed_in": "r²SCAN+rVV10", "starting_structure": "a measured one from the Crystallography Open Database"}, "ground_state": {"method": "r²SCAN+rVV10", "program": "dft", "energy_above_hull_meV_per_atom": 0, "magnetic_order": "none"}, "notes_on_the_results": {"notes": ["The conductivity would be 5% higher without four-phonon scattering, and 22% lower in the relaxation-time approximation.", "Our own correction for the longest sound waves, which phono3py's mesh samples poorly, gives 4% of the conductivity.", "A separate calculation of its harmonic spectrum, by frozen waves, found no imaginary mode at its own wavevectors.", "The remaining notes are on the crystal's structure and ground state.", "At its size, the gap in r²SCAN+rVV10 is typically 20 to 40% too narrow, by our tests, and can be under half the real one."]}, "run_times": {"this_property": ["Drawing of randomly displaced supercells: 1 s on 4 vCPUs (AMD EPYC).", "r²SCAN+rVV10 single point, 44 runs: from 11 s (24 atoms, 24 k-points) to 45 s (30 atoms, 12 k-points) on 16 vCPUs, summing to 15 min.", "r²SCAN+rVV10 single point, 88 runs: from 23 s (18 atoms, 18 k-points) to 76 s (24 atoms, 18 k-points) on 4 vCPUs, summing to 67 min.", "r²SCAN DFPT permittivity and Born charges with their ground state (3 atoms, 338 k-points, 2,704-point k-mesh for the field's response in a reduced basis): 88 s on 16 vCPUs (AMD EPYC).", "phono3py and FourPhonon, phonon Boltzmann transport with three-phonon scattering and randomly sampled four-phonon processes, after a fit of force constants to given forces (3 atoms, 4,761 three-phonon q-points): 3.0 min on 16 vCPUs (AMD EPYC).", "Together these used 9.7 vCPU-hours."]}}